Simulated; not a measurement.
{"material": "amorphous As₃₅Sb₃₁Se₂₁Te₁₃", "nominal_atomic_percent": {"As": 35.0, "Sb": 31.0, "Se": 21.0, "Te": 13.0}, "how_its_cells_were_made": "A learned potential (a NEP) cooled 6 melts of about 100 atoms (starting temperature 1200 K) at 0.7 K/ps, under 0.3 GPa, and another, PET-MAD, annealed them. VASP, in r²SCAN+rVV10 without spin, then relaxed each glass's atoms and volume at 0 K. The melts were cooled under a load, which was chosen to bring six trial glasses near their measured densities. So fast a quench leaves more disorder than a real glass has, and the composition may really crystallise or unmix.", "cell": "Number 5 of 6. One cell's values scatter about the glass's.", "atoms_in_the_cell": {"As": 35, "Sb": 31, "Se": 21, "Te": 13}, "structure": {"method": "A learned potential's quench, last relaxed in r²SCAN+rVV10 by our DFT code.", "cubic_cell_side_angstrom": 14.475, "positions_angstrom": {"As": [[3.2, 7.37, 12.17], [0.01, 9.62, 5.04], [1.34, 12.23, 7.43], [13.42, 7.39, 5.23], [1.18, 10.43, 10.75], [2.45, 1.2, 2.21], [9.51, 13.09, 0.44], [12.35, 3.27, 10.8], [6.96, 6.88, 2.06], [0.87, 6.04, 4.6], [0.14, 3.62, 4.59], [4.14, 5.98, 10.34], [11.81, 14.03, 0.64], [8.93, 10.87, 9.43], [12.43, 11.68, 0.19], [1.56, 13.91, 3.74], [7.84, 0.07, 1.54], [6.8, 10.75, 10.72], [11.99, 0.32, 12.8], [0.18, 1.35, 1.23], [13.31, 2.39, 12.88], [10.28, 2.03, 10.07], [12.32, 6.0, 13.62], [4.81, 4.08, 11.88], [0.04, 3.82, 1.41], [12.29, 3.76, 0.21], [5.3, 7.91, 13.36], [9.14, 5.75, 2.22], [2.29, 6.53, 6.55], [14.16, 0.99, 3.66], [3.49, 9.49, 10.82], [8.27, 10.26, 12.67], [11.54, 5.52, 11.29], [8.91, 0.56, 5.21], [7.17, 11.28, 0.12]], "Sb": [[8.94, 4.71, 5.62], [12.65, 7.69, 2.65], [9.77, 7.58, 7.62], [9.67, 6.54, 14.17], [0.32, 3.61, 9.22], [6.81, 8.0, 7.86], [7.14, 2.45, 5.89], [7.84, 11.13, 6.77], [8.68, 4.13, 10.83], [0.73, 9.64, 8.23], [0.93, 7.44, 1.71], [11.62, 1.56, 6.25], [9.47, 1.01, 12.45], [5.59, 14.06, 8.52], [3.82, 11.36, 5.88], [3.54, 14.33, 0.12], [7.61, 13.1, 3.85], [6.01, 5.55, 14.36], [8.01, 9.42, 1.95], [7.79, 3.48, 1.65], [4.42, 6.83, 4.83], [2.48, 0.51, 6.04], [13.35, 6.95, 9.71], [4.57, 10.91, 14.14], [12.58, 11.42, 11.92], [9.62, 8.43, 10.43], [2.84, 3.19, 4.82], [0.49, 11.74, 0.91], [2.08, 12.86, 9.94], [1.85, 4.84, 14.05], [13.4, 13.31, 7.9]], "Se": [[4.32, 8.7, 0.97], [4.09, 12.38, 1.75], [1.48, 13.27, 13.42], [10.2, 8.93, 0.63], [11.84, 8.91, 11.84], [11.27, 3.62, 4.74], [9.31, 3.44, 13.42], [14.27, 2.13, 6.63], [6.11, 5.82, 6.63], [9.65, 4.95, 8.12], [4.75, 13.74, 5.24], [6.06, 3.13, 3.67], [4.78, 11.57, 8.31], [12.22, 14.26, 4.35], [0.77, 5.64, 10.86], [14.32, 14.24, 10.15], [3.44, 8.57, 8.62], [2.87, 4.28, 7.26], [12.97, 10.22, 3.23], [3.89, 4.7, 1.2], [13.39, 5.2, 7.78]], "Te": [[6.66, 6.83, 10.51], [5.83, 9.42, 4.88], [9.96, 11.82, 2.9], [0.67, 9.29, 14.01], [10.15, 10.37, 5.54], [6.31, 13.32, 11.17], [6.25, 2.67, 10.18], [9.87, 12.27, 11.89], [12.48, 10.76, 8.55], [2.15, 9.21, 3.52], [2.58, 2.71, 12.21], [8.38, 13.93, 7.83], [9.68, 1.64, 2.58]]}}, "density": {"method": "The volume that VASP's r²SCAN+rVV10 gave after the learned potential's quench.", "known_error": "It was about 4% under the measured density in 32 chalcogenide glasses and films.", "g_per_cm3": 5.32}, "thermal_conductivity": {"method": "Calculated by the harmonic theory of Allen and Feldman, in r²SCAN+rVV10 without spin, by our plane-wave PAW DFT code. That relaxed the cell's atoms again at its volume, to 0.003 eV/Å, and found its force constants by perturbation theory, at 300 eV and Γ. They were interpolated to 4×4×4 wavevectors. The long-ranged forces of the Born charges are left out in this cell, and the levels there are smeared by 0.05 eV. A mode's diffusivity sums its couplings to the others by the heat flux, and we gave that sum's delta function a Gaussian's standard deviation of 0.35 meV, which is four spacings of the lower half of the modes. The modes have Bose–Einstein statistics, and the structure is frozen at every temperature. Anharmonicity, the long free paths of sound waves, any electrons' heat and a film's interfaces are left out.", "known_error": "It usually reads low, and it failed its check on changes. For about 35 chalcogenide glasses and films at room temperature, it gave a median of about 0.75 of the measured value, and 0.6 to 1.15 for eight in ten. Most bulk selenides read about 0.7, as did Ge₂Sb₂Te₅, the best-measured film, while one laboratory's films and two Te-rich glasses mostly read high. It followed the changes among bulk Ge–Ga–Se glasses, but among like tellurides it did worse than assuming none. Other temperatures are unchecked, and many such glasses soften or crystallise below 600 K.", "at_300_k_w_per_m_k": 0.145, "along_x_y_and_z_at_300_k_w_per_m_k": [0.142, 0.149, 0.145], "by_temperature_w_per_m_k": {"100 K": 0.134, "150 K": 0.141, "200 K": 0.143, "250 K": 0.145, "300 K": 0.145, "400 K": 0.146, "500 K": 0.146, "600 K": 0.147}, "notes_on_the_results": {"cautions": ["Its response to a field was very uneven, or off by over 10% by the program's estimate, so it was run again without the field."]}}, "run_times": ["r²SCAN+rVV10 relaxation, perturbation theory with a field and Allen–Feldman sums in our DFT code (100 atoms): 1,169 s on 16 vCPUs (AMD EPYC).", "r²SCAN+rVV10 relaxation, perturbation theory and Allen–Feldman sums in our DFT code (100 atoms): 923 s on 16 vCPUs (AMD EPYC)."]}